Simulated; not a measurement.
{"material": "amorphous SiO₂/largely crystalline HfO₂ with an oxide layer of 75% Ce and 25% Sr", "family": "dipole layers between amorphous silica and largely crystalline hafnia", "design": {"dopant": "Sr", "codopant": "Ce", "share": 75}, "added_cations_1e14_per_cm2": {"Ce": 5.44, "Sr": 1.81}, "method": "Learned potentials made this structure. NEP89 quenched the two films, and PET-MAD relaxed them, and then, with every mass set to 25 u, melted the middle of the stack at 5000 K, held it at 3200 K for 4.5 ps, cooled it to 1400 K in 9 ps and then to 100 K, and relaxed it. r²SCAN at 500 eV (PAW, Γ point, dipole correction) then relaxed it for up to 12 steps, towards 0.12 eV/Å. Atoms tagged 0 stayed where the potentials put them, and those tagged 2 moved as one body. The undoped stacks' and crystalline oxides' values were calculated beforehand in the DFT code, with the same PAW files. A threshold shift is the vacuum step of a blank, which is the same stack with a layer of HfO₂, less this stack's.", "check_against_measurements": "This method missed its check: for six elements, differences between mean shifts were 0.32 V off, where 0.25 was allowed and predicting no change gives 0.44. That supports a large change's direction, and not its size. The other quantities are unchecked. No measured shift was compared for Ce. Measured with Sr alone, in other stacks: the most negative of five caps of unknown dose (Kirsch et al., Applied Physics Letters, 2008), whose shifts were 0.25 to 0.6 V in size (Sivasubramani et al., VLSI Symposium 2007).", "limits": "There is no silicon channel, gate metal or fixed charge, and the layer was put at the interface by hand. The potentials have no explicit long-range electrostatics. PET-MAD's energies favour large dipoles more than r²SCAN's do, so it probably exaggerates differences between layers. The slab's free faces can set its gap. The melt's height is fixed by an assumed volume for each oxide, which the added thickness mostly repeats.", "note": "This is one small glass. Its step scatters from glass to glass by 0.6 to 1.2 V, depending on the layer, so only the mean of many is a prediction. A state's shares are as the DFT code divides it among the atoms, and another division would give other shares.", "zero_of_the_shifts": "The blank only adds HfO₂ to HfO₂, which should shift nothing, yet its vacuum step lies 0.26 ± 0.05 V from that of the stack with no layer, for an unknown cause. So the zero of these shifts is unsure by about that much, and those from the blank were mostly more negative than the measured ones.", "threshold_shift_of_all_cells_V": {"mean": -0.599, "standard_error": 0.063, "cells": 122, "mean_from_the_stack_with_no_layer": -0.347}, "r2SCAN": {"vacuum_step_hafnia_less_silica_eV": -0.906, "slab_gap_eV": 1.522, "highest_filled_state_shares": {"O": 0.94, "Si": 0.0, "Hf": 0.04, "Ce": 0.02, "Sr": 0.0}, "lowest_empty_state_shares": {"O": 0.04, "Si": 0.0, "Hf": 0.0, "Ce": 0.96, "Sr": 0.0}, "threshold_shift_V": -0.587, "largest_force_left_eV_per_angstrom": 0.543, "dopants": {"Ce": {"effective_coordination_number": 5.23, "oxygen_bond_angstrom": 2.252, "share_of_its_oxygens_on_Si": 0.41, "share_of_its_oxygens_on_Hf": 0.55}, "Sr": {"effective_coordination_number": 4.36, "oxygen_bond_angstrom": 2.514, "share_of_its_oxygens_on_Si": 0.75, "share_of_its_oxygens_on_Hf": 0.38}}, "Si_O_Si_bridges": 41, "oxygens_on_one_Si": 15, "O_O_bonds": 0}, "HSE06_on_that_structure": {"vacuum_step_hafnia_less_silica_eV": -0.95, "slab_gap_eV": 2.972}, "structure_from_the_learned_potentials": {"cell_angstrom": [10.5, 10.5, 29.0], "elements": "O Si Si O O Si Si O O Si O O Si O O O O O Si O O O O O O O O O Si O O Si O O O Si Si O O O Si O O O Si O O Si O O Si Si Si O Si O O O O Si O O Si Si Si O Si Si O O O O Hf Hf O Hf Hf O O O Hf Hf O O O O O O O O O O Hf O O O Hf Hf Hf O O O O O O Hf O Hf O O O O O O O O O Hf Hf Hf O O O Hf O O O Hf O O Hf Hf Hf O O Hf O O Hf O O Hf O Hf Ce O Ce Ce O O Ce Sr O O O O O O Sr O O O O Ce O Ce", "tags": "1000101111101001001100001010101011101111000010000101110001101010001001101211121122121222121222211212211122211212112222212111111212112122221111221111111111111111111111", "positions_angstrom": [[1.99, 0.581, 9.86], [2.773, 7.508, 5.954], [5.548, 6.995, 6.758], [3.584, 1.217, 7.7], [2.882, 2.977, 9.674], [3.217, 6.475, 8.465], [3.698, 5.98, 11.686], [2.654, 4.784, 12.153], [4.495, 0.706, 10.204], [5.941, 1.27, 10.637], [7.936, 2.666, 8.905], [2.497, 7.604, 7.554], [1.821, 4.683, 13.662], [8.548, 8.969, 5.796], [0.393, 4.509, 6.533], [0.179, 2.563, 10.343], [6.854, 7.806, 7.27], [10.115, 5.268, 8.896], [3.268, 1.455, 9.327], [4.6, 4.656, 18.309], [9.142, 8.653, 8.367], [6.147, 5.694, 5.997], [2.276, 0.732, 5.567], [8.913, 0.657, 7.334], [7.579, 6.416, 12.081], [10.33, 0.14, 5.189], [0.379, 0.648, 12.137], [8.212, 4.478, 7.24], [0.616, 1.031, 10.608], [4.796, 1.503, 5.417], [9.557, 4.743, 16.402], [2.027, 4.667, 6.487], [3.108, 6.386, 10.126], [7.869, 2.449, 14.418], [5.752, 2.813, 10.228], [0.05, 9.358, 8.787], [6.619, 3.63, 9.161], [2.469, 3.522, 14.572], [9.711, 8.199, 12.164], [3.836, 7.002, 12.936], [6.69, 4.342, 6.698], [7.545, 0.778, 5.073], [4.416, 7.71, 5.802], [2.776, 3.269, 6.077], [6.721, 2.615, 13.289], [5.593, 3.934, 7.84], [2.401, 5.958, 5.519], [9.656, 5.201, 7.349], [9.346, 6.672, 6.738], [7.183, 3.88, 12.353], [8.824, 0.057, 5.802], [2.379, 7.848, 13.722], [0.552, 7.792, 11.345], [0.779, 8.359, 9.822], [1.202, 10.078, 5.894], [2.55, 5.073, 7.975], [4.798, 6.534, 8.119], [0.4, 6.173, 11.341], [5.172, 5.387, 11.516], [6.364, 1.635, 5.83], [7.119, 4.975, 9.878], [6.475, 1.238, 7.412], [6.782, 5.2, 11.461], [3.366, 1.736, 6.184], [7.773, 1.135, 8.396], [0.888, 9.844, 7.485], [0.96, 8.704, 16.352], [8.456, 7.984, 7.062], [6.737, 3.186, 5.585], [6.559, 1.279, 12.179], [7.155, 0.438, 9.799], [1.851, 8.677, 5.301], [9.714, 5.812, 18.158], [4.557, 2.186, 23.501], [5.655, 8.126, 15.524], [4.493, 3.288, 19.786], [1.028, 8.406, 19.911], [2.806, 1.037, 23.925], [6.289, 4.573, 20.314], [2.809, 4.54, 20.302], [2.804, 10.103, 22.398], [6.309, 10.102, 22.396], [3.198, 0.968, 15.97], [4.556, 3.439, 21.919], [9.893, 7.292, 19.766], [6.308, 8.729, 23.866], [9.807, 8.728, 23.877], [8.067, 8.691, 21.914], [1.82, 8.268, 12.222], [2.804, 6.29, 23.926], [6.269, 9.834, 20.162], [4.556, 0.714, 22.11], [9.804, 4.848, 22.402], [8.056, 5.966, 22.106], [6.307, 1.037, 23.924], [9.666, 9.832, 20.277], [8.063, 8.475, 19.745], [4.556, 7.436, 23.498], [1.07, 3.393, 19.717], [1.048, 8.69, 21.914], [8.059, 3.441, 21.917], [6.279, 4.256, 16.061], [6.314, 7.299, 20.179], [9.717, 2.011, 19.909], [1.055, 0.717, 22.109], [2.803, 4.85, 22.404], [4.555, 5.964, 22.111], [8.077, 3.17, 19.808], [1.12, 4.884, 18.285], [6.308, 3.478, 23.872], [9.777, 4.591, 20.117], [8.058, 0.717, 22.106], [4.678, 9.836, 18.129], [2.703, 7.338, 19.58], [1.055, 3.439, 21.922], [2.802, 8.729, 23.866], [6.306, 6.288, 23.925], [8.058, 2.184, 23.5], [6.306, 4.85, 22.401], [6.306, 5.897, 18.734], [4.557, 8.689, 21.914], [7.951, 7.026, 18.197], [2.946, 9.786, 20.292], [6.34, 0.637, 18.215], [2.765, 2.11, 19.965], [8.187, 1.953, 17.664], [6.379, 2.064, 19.733], [8.058, 7.436, 23.497], [0.484, 7.387, 17.247], [9.802, 3.476, 23.876], [9.809, 0.567, 18.446], [8.084, 3.474, 16.267], [1.053, 7.437, 23.499], [0.964, 9.9, 18.67], [9.803, 6.285, 23.926], [9.806, 10.098, 22.4], [9.806, 1.033, 23.927], [1.054, 5.965, 22.11], [4.605, 8.527, 19.763], [3.953, 5.565, 15.809], [4.53, 2.067, 18.05], [4.367, 9.642, 15.951], [2.806, 3.479, 23.877], [1.055, 2.183, 23.504], [5.69, 6.264, 14.816], [7.892, 4.492, 18.275], [9.421, 6.14, 13.38], [2.698, 0.688, 18.358], [8.041, 9.933, 18.275], [0.268, 4.356, 13.296], [4.345, 2.915, 15.847], [8.637, 10.226, 11.899], [0.925, 1.99, 18.103], [2.574, 8.823, 16.824], [0.108, 10.118, 16.423], [1.783, 6.263, 14.143], [7.917, 6.116, 14.712], [5.246, 2.81, 13.894], [1.346, 0.655, 14.396], [5.83, 0.612, 16.23], [3.354, 9.089, 14.266], [10.01, 0.109, 9.734], [4.834, 7.204, 18.124], [1.162, 4.386, 10.167], [1.014, 8.458, 14.71], [2.928, 6.137, 17.752]]}, "structure_after_r2SCAN": {"cell_angstrom": [10.5, 10.5, 29.0], "elements": "O Si Si O O Si Si O O Si O O Si O O O O O Si O O O O O O O O O Si O O Si O O O Si Si O O O Si O O O Si O O Si O O Si Si Si O Si O O O O Si O O Si Si Si O Si Si O O O O Hf Hf O Hf Hf O O O Hf Hf O O O O O O O O O O Hf O O O Hf Hf Hf O O O O O O Hf O Hf O O O O O O O O O Hf Hf Hf O O O Hf O O O Hf O O Hf Hf Hf O O Hf O O Hf O O Hf O Hf Ce O Ce Ce O O Ce Sr O O O O O O Sr O O O O Ce O Ce", "tags": "1000101111101001001100001010101011101111000010000101110001101010001001101211121122121222121222211212211122211212112222212111111212112122221111221111111111111111111111", "positions_angstrom": [[1.979, 0.547, 9.904], [2.773, 7.508, 5.954], [5.548, 6.995, 6.758], [3.584, 1.217, 7.7], [2.89, 2.918, 9.696], [3.217, 6.475, 8.465], [3.777, 5.967, 11.587], [2.772, 4.77, 12.098], [4.487, 0.577, 10.145], [5.958, 1.108, 10.516], [7.941, 2.662, 8.914], [2.497, 7.604, 7.554], [1.912, 4.793, 13.529], [8.548, 8.969, 5.796], [0.393, 4.509, 6.533], [0.155, 2.506, 10.26], [6.854, 7.806, 7.27], [10.115, 5.268, 8.896], [3.262, 1.389, 9.332], [4.59, 4.697, 17.491], [9.142, 8.653, 8.367], [6.147, 5.694, 5.997], [2.276, 0.732, 5.567], [8.913, 0.657, 7.334], [7.558, 6.166, 12.396], [10.33, 0.14, 5.189], [0.406, 0.817, 12.247], [8.212, 4.478, 7.24], [0.606, 0.999, 10.668], [4.796, 1.503, 5.417], [9.505, 5.036, 15.577], [2.027, 4.667, 6.487], [3.16, 6.341, 10.095], [7.967, 2.256, 14.104], [5.732, 2.675, 10.149], [0.05, 9.358, 8.787], [6.601, 3.591, 9.159], [2.55, 3.816, 14.656], [9.637, 8.125, 11.89], [3.819, 7.151, 12.668], [6.69, 4.342, 6.698], [7.545, 0.778, 5.073], [4.416, 7.71, 5.802], [2.776, 3.269, 6.077], [6.782, 2.446, 13.003], [5.593, 3.934, 7.84], [2.401, 5.958, 5.519], [9.656, 5.201, 7.349], [9.346, 6.672, 6.738], [7.326, 3.635, 12.051], [8.824, 0.057, 5.802], [2.337, 8.005, 13.333], [0.469, 7.678, 11.094], [0.77, 8.154, 9.578], [1.202, 10.078, 5.894], [2.55, 5.073, 7.975], [4.798, 6.534, 8.119], [0.426, 6.07, 11.321], [5.258, 5.348, 11.633], [6.364, 1.635, 5.83], [7.062, 4.976, 9.866], [6.475, 1.238, 7.412], [6.853, 5.075, 11.475], [3.366, 1.736, 6.184], [7.773, 1.135, 8.396], [0.888, 9.844, 7.485], [0.887, 8.968, 15.792], [8.456, 7.984, 7.062], [6.737, 3.186, 5.585], [6.606, 1.067, 12.048], [7.17, 0.335, 9.695], [1.851, 8.677, 5.301], [9.698, 5.994, 17.602], [4.501, 2.283, 22.76], [5.753, 8.657, 14.697], [4.422, 3.429, 19.104], [1.001, 8.495, 19.145], [2.75, 1.135, 23.184], [6.23, 4.674, 19.554], [2.773, 4.664, 19.547], [2.748, 10.2, 21.657], [6.253, 10.199, 21.655], [3.121, 1.224, 15.409], [4.5, 3.536, 21.178], [9.823, 7.388, 19.144], [6.253, 8.826, 23.125], [9.751, 8.825, 23.136], [8.011, 8.788, 21.173], [1.761, 8.25, 11.847], [2.748, 6.387, 23.185], [6.218, 9.926, 19.427], [4.501, 0.811, 21.369], [9.748, 4.945, 21.661], [8.0, 6.064, 21.365], [6.251, 1.134, 23.183], [9.58, 9.935, 19.542], [7.988, 8.595, 19.038], [4.5, 7.534, 22.757], [1.02, 3.526, 18.964], [0.992, 8.788, 21.173], [8.003, 3.538, 21.176], [6.503, 4.562, 15.28], [6.236, 7.39, 19.456], [9.733, 2.153, 19.245], [0.999, 0.815, 21.368], [2.747, 4.947, 21.663], [4.499, 6.061, 21.37], [8.053, 3.255, 19.103], [1.053, 5.048, 17.536], [6.252, 3.576, 23.131], [9.742, 4.727, 19.406], [8.002, 0.814, 21.365], [4.654, 9.949, 17.406], [2.694, 7.433, 18.773], [0.999, 3.536, 21.181], [2.746, 8.827, 23.125], [6.25, 6.386, 23.184], [8.002, 2.281, 22.759], [6.25, 4.948, 21.66], [6.266, 6.005, 17.996], [4.501, 8.786, 21.173], [7.906, 7.15, 17.512], [2.888, 9.855, 19.542], [6.3, 0.749, 17.617], [2.656, 2.236, 19.258], [8.142, 2.106, 17.123], [6.373, 2.15, 19.117], [8.002, 7.534, 22.756], [0.454, 7.676, 16.777], [9.746, 3.574, 23.135], [9.723, 0.687, 17.796], [8.133, 3.634, 15.722], [0.997, 7.535, 22.758], [0.886, 10.063, 18.0], [9.747, 6.382, 23.186], [9.75, 10.196, 21.659], [9.75, 1.13, 23.186], [0.998, 6.062, 21.37], [4.542, 8.601, 19.019], [4.207, 5.944, 15.169], [4.517, 2.127, 17.511], [4.277, 9.966, 15.273], [2.75, 3.576, 23.136], [0.999, 2.281, 22.763], [5.977, 6.74, 14.235], [7.94, 4.63, 17.591], [9.65, 6.387, 13.545], [2.636, 0.793, 17.688], [7.985, 10.038, 17.547], [0.437, 4.216, 13.21], [4.519, 3.11, 15.442], [8.804, 10.19, 12.593], [0.831, 2.166, 17.282], [2.507, 9.097, 16.219], [-0.024, 10.349, 15.769], [1.819, 6.363, 13.979], [8.211, 7.248, 14.548], [5.289, 2.77, 13.491], [0.916, 1.951, 14.452], [5.776, 0.969, 15.62], [3.262, 9.268, 13.748], [10.052, -0.013, 9.875], [4.844, 7.324, 17.351], [1.142, 4.31, 10.141], [0.873, 8.464, 14.227], [2.917, 6.293, 16.863]]}, "run_times": ["melt and quench of 2 cells with the learned potential PET-MAD, 64 runs (166 atoms): 2,033 to 5,588 s each on 4 vCPUs (AMD EPYC, Intel Xeon).", "r²SCAN relaxation, 128 runs (166 atoms): 487 to 14,001 s each on 16 vCPUs (AMD EPYC, Intel Xeon).", "HSE06 single point, 4 runs (166 atoms): 531 to 1,068 s each on 16 vCPUs (AMD EPYC, Intel Xeon)."]}